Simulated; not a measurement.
{"formula": "BaNi2Zn3", "space_group": "Cmcm", "property": "relaxed structure and formation energy", "method": {"name": "r²SCAN", "program": "dft", "known_error": "On alloys and other crystals with few anions or none in our tests, it missed measured formation enthalpies by 0.05 eV per atom and volumes by 1.5% on average. Its competing phases and elements may have used any of our builds. Put on one zero, their energies agreed within 0.13 meV per atom in nine of ten, but about one magnetic run in fifty ended in another state."}, "notes": ["A learned potential took the relaxation's first steps, and DFT finished it. No distortion of lower symmetry was looked for, except any that an order of spins or orbitals brings, so the crystal may be unstable against one.", "The hull is built from a list of measured and predicted phases of these elements, in the same method. Most of those were relaxed by a learned potential and then loosely by DFT, which in a few left the potential's cell as it was.", "In our tests the cohesive energies of 22 transition metals missed by 0.4 eV per atom on average, and a compound carries its elements' errors in proportion.", "The states at the Fermi level are averaged over about 0.1 eV.", "A label such as Zn1 counts that element's sites, in the structure's order.", "The formation energy is relative to bcc Ba, ferromagnetic fcc Ni and hcp Zn."], "values": {"formation_energy_eV_per_atom": -0.235, "energy_above_hull_meV_per_atom": 0, "cohesive_energy_eV_per_atom": 2.86, "band_gap_eV": 0.0, "states_at_fermi_level_per_eV_per_atom": 0.52, "unenhanced_sommerfeld_coefficient_mJ_per_K2_per_mol_of_atoms": 1.23, "density_g_per_cm3": 7.06, "volume_Å3_per_atom": 17.66, "magnetic_order": "none", "dimensions_of_bonding": 3, "is_polar": false, "nearest_neighbours_Å": {"Ni–Zn": 2.45, "Ba–Zn": 3.21}, "neighbours": {"Ba": "11 Zn at 3.21 to 3.72 Å, 2 Ba at 3.57 Å and 8 Ni (4 at 3.61 and 4 at 3.66 Å)", "Ni": "6 Zn (2 at 2.45, 2 at 2.47 and 2 at 2.48 Å), 2 Ni at 2.58 Å and 4 Ba (2 at 3.61 and 2 at 3.66 Å)", "Zn1": "4 Ni at 2.48 Å, 4 Zn (2 at 2.67 and 2 at 2.79 Å) and 3 Ba (1 at 3.21 and 2 at 3.37 Å)", "Zn2": "4 Ni (2 at 2.45 and 2 at 2.47 Å), 3 Zn (1 at 2.67 and 2 at 2.76 Å) and 4 Ba (1 at 3.21, 2 at 3.41 and 1 at 3.72 Å)"}, "lowest_mixture_of_other_formulas": [{"formula": "NiZn", "space_group": "P4/mmm", "share_of_atoms": 0.667, "formation_energy_eV_per_atom": -0.254, "structure_is_from": "the Materials Project"}, {"formula": "Ba2Zn3", "space_group": "Immm", "share_of_atoms": 0.208, "formation_energy_eV_per_atom": -0.215, "structure_is_from": "Alexandria"}, {"formula": "Ba2Zn", "space_group": "I4/mmm", "share_of_atoms": 0.125, "formation_energy_eV_per_atom": -0.149, "structure_is_from": "the Materials Project"}], "energy_above_that_mixture_meV_per_atom": -2}, "structure": {"cell": {"a": 10.488, "b": 7.831, "c": 5.161}, "sites": [["Ba", "4c", 0, 0.1571, 0.25], ["Ni", "8e", 0.3049, 0, 0], ["Zn", "4c", 0, 0.5671, 0.25], ["Zn", "8g", 0.2053, 0.7693, 0.25]], "relaxed_in": "r²SCAN", "before_relaxation": {"source": "a calculated one from the Open Quantum Materials Database", "space_group": "Cmcm", "cell": {"a": 10.518, "b": 7.938, "c": 5.222}, "sites": [["Ba", "4c", 0, 0.1612, 0.25], ["Ni", "8e", 0.3035, 0, 0], ["Zn", "4c", 0, 0.5674, 0.25], ["Zn", "8g", 0.2034, 0.7707, 0.25]]}}, "notes_on_the_results": {"notes": ["Learned potentials relaxed some other structures of this formula and put them higher, and DFT didn't calculate them. The nearest is in space group P6/mmm, and is estimated to lie about 85 meV per atom higher.", "The relaxed crystal is itself among the listed phases, one from OQMD.", "No lower state came from starting with parallel or opposed spins."]}, "run_times": {"relaxation_and_ground_state": ["The learned potential PET-OMat, first guess at the structure, which DFT may not use (12 atoms): 10 s on 4 vCPUs (AMD EPYC).", "r²SCAN single point, 7 runs (12 atoms): from 12 s (180 k-points, light settings) to 34 s (180 k-points, spin-polarised, light settings) on 4 vCPUs (AMD EPYC), summing to 2.8 min.", "r²SCAN single point, 4 runs: from 8 s (12 atoms, 180 k-points, spin-polarised, light settings) to 21 s (24 atoms, 90 k-points, spin-polarised, light settings) on 16 vCPUs, summing to 59 s.", "r²SCAN relaxation (12 atoms, 192 k-points, 5 steps): 10 s on 16 vCPUs (AMD EPYC).", "r²SCAN single point with band energies (12 atoms, 200 k-points, bands at 185 k-points): 11 s on 16 vCPUs (AMD EPYC).", "Together these used 33 vCPU-minutes."]}}